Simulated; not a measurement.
{"formula": "BiVO4", "space_group": "I4_1/a", "property": "Seebeck coefficient against doping and temperature", "of": {"carriers": "holes"}, "method": {"name": "Boltzmann equation at a constant relaxation time, on HSE06's bands with spin–orbit coupling, as our own script fitted them to its levels and r²SCAN's", "program": "The DFT code and BoltzTraP2 26.3.1", "known_error": "In our only tests with gaps over 1 eV in r²SCAN, on three oxides and TiCoSb, whose gaps reach 2.2 eV, it fell short of all 14 measured coefficients, typically by a third."}, "notes": ["BoltzTraP2 interpolated the bands from 474 k-points that symmetry leaves distinct, and misses further points near the edges by about 1 meV.", "Each mass is that of one parabolic band with as many holes and the same conductivity or Seebeck coefficient.", "The values without an axis are for grains of all orientations side by side.", "While one sign of carrier conducts, the coefficient depends on how the relaxation time changes with energy, and not on its length. The second set of values has scattering in proportion to the density of states, which in doped crystals missed measurements by more, nearly always falling short, and sometimes had the wrong sign.", "Doping only moves the Fermi level in the static crystal's bands, which is crude at 10²¹ per cm³. Phonon drag and polarons are left out, and whether the crystal can be so doped or so heated isn't calculated.", "The remaining notes are on the crystal's structure and ground state.", "With spin–orbit coupling a gap in r²SCAN is usually too narrow, so it needn't be nearer the real one than the gap without."], "caution": "Some of these results are doubtful; see the notes after them.", "values": {"net_doping_per_cm3": [1e+18, 1e+19, 1e+20, 1e+21], "seebeck_coefficient_microvolt_per_K": {"300 K": [679, 481, 287, 116], "600 K": [758, 560, 362, 169], "900 K": [789, 591, 393, 194]}, "seebeck_coefficient_with_scattering_by_density_of_states_microvolt_per_K": {"300 K": [614, 417, 226, 82], "600 K": [724, 526, 330, 157], "900 K": [782, 583, 386, 199]}, "seebeck_coefficient_by_axis_microvolt_per_K": {"a": {"300 K": [682, 484, 290, 120], "600 K": [763, 565, 367, 174], "900 K": [794, 595, 397, 198]}, "c": {"300 K": [670, 472, 278, 104], "600 K": [743, 545, 347, 153], "900 K": [773, 575, 376, 178]}}, "conductivity_over_relaxation_time_1e18_per_ohm_m_s": {"300 K": [0.024, 0.24, 2.4, 22], "600 K": [0.021, 0.21, 2.1, 20], "900 K": [0.019, 0.19, 1.9, 18]}, "conductivity_over_relaxation_time_by_axis_1e18_per_ohm_m_s": {"a": {"300 K": [0.027, 0.27, 2.7, 26], "600 K": [0.025, 0.25, 2.5, 24], "900 K": [0.023, 0.23, 2.2, 22]}, "c": {"300 K": [0.018, 0.18, 1.7, 15], "600 K": [0.014, 0.14, 1.4, 12], "900 K": [0.012, 0.12, 1.2, 11]}}, "fermi_level_below_the_valence_band_top_eV": {"300 K": [-0.14, -0.08, -0.01, 0.07], "600 K": [-0.33, -0.21, -0.09, 0.05], "900 K": [-0.55, -0.37, -0.19, 0.01]}, "conductivity_mass_in_electron_masses": {"300 K": [1.2, 1.2, 1.2, 1.3], "600 K": [1.3, 1.3, 1.3, 1.4], "900 K": [1.5, 1.5, 1.5, 1.6]}, "seebeck_mass_in_electron_masses": {"300 K": [4.2, 4.2, 4.3, 4.3], "600 K": [3.9, 3.9, 3.9, 3.7], "900 K": [3.3, 3.3, 3.3, 3.0]}, "highest_power_factor_over_relaxation_time_1e10_W_per_m_K2_s": {"300 K": 31, "600 K": 57, "900 K": 67}, "doping_at_that_power_factor_per_cm3": {"300 K": 7e+20, "600 K": 9e+20, "900 K": 1e+21}, "seebeck_coefficient_at_that_power_factor_microvolt_per_K": {"300 K": 142, "600 K": 176, "900 K": 194}, "gap_of_these_bands_eV": 3.1}, "structure": {"origin_choice": 2, "cell": {"a": 5.121, "c": 11.621}, "sites": [["Bi", "4a", 0, 0.25, 0.125], ["V", "4b", 0, 0.25, 0.625], ["O", "16f", 0.1391, 0.0011, 0.7037]], "relaxed_in": "r²SCAN", "starting_structure": "a calculated one from the Materials Project"}, "ground_state": {"method": "r²SCAN", "program": "dft", "energy_above_hull_meV_per_atom": 0, "magnetic_order": "none"}, "notes_on_the_results": {"notes": ["The bands are r²SCAN's, corrected by a fit to HSE06's own levels at 38 k-points. Near the edges the fit misses a point that is left out of it by about 2 meV, on average.", "The bands have a gap of 3.09 eV, against a gap of 2.28 eV in r²SCAN with spin–orbit coupling.", "Within 0.3 eV of their top, the valence bands have maxima at a point near k = (0.33, 0.35, 0.01) (4 valleys). Here k is in the reciprocal axes of the conventional cell. Valleys with a barrier of under 15 meV between them count as one.", "The highest power factor is sought among the dopings of 10¹⁷ to 10²¹ per cm³ that give the coefficient the carriers' own sign, and leave the Fermi level within 0.5 eV of the gap. At 900 K it is still rising at one of those limits.", "The remaining notes are on the crystal's structure and ground state.", "The crystal's relaxation began in space group C2/c with 12 atoms in the primitive cell, and ended within 0.03 Å of the higher symmetry of space group I4_1/a.", "Without spin–orbit coupling, a wide gap in r²SCAN of an oxide of Bi is typically within about 10% of the measured edge of absorption."]}, "run_times": {"this_property": ["r²SCAN+SOC single point with band energies, 8 runs (12 atoms, 75 k-points): from 7 s (bands at 8 k-points) to 55 s (bands at 90 k-points) on 16 vCPUs, summing to 3.9 min.", "Gaussian-process model of a hybrid's correction to the bands, 3 runs: 1 to 2 s each on 4 vCPUs (Intel Xeon), summing to 4 s.", "HSE06+SOC single point with band energies, 2 runs (12 atoms, 32 k-points, light settings): 2.9 min (bands at 12 k-points) and 4.2 min (bands at 18 k-points) on 16 vCPUs (AMD EPYC).", "BoltzTraP2, band interpolation and Boltzmann transport (12 atoms, 8 bands, 474 irreducible k-points): 6 s on 4 vCPUs (Intel Xeon).", "BoltzTraP2, band interpolation and search for valleys (12 atoms, 8 bands, 474 irreducible k-points): 3 s on 4 vCPUs (Intel Xeon).", "Together these used 2.9 vCPU-hours."]}}